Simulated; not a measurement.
{"formula": "Sc2AgGa2", "space_group": "C2/m", "property": "Bader charges", "method": {"name": "r²SCAN, with Bader's analysis of the density", "program": "our DFT code", "known_error": "In our tests on over 100 crystals, our DFT code's and VASP's mean charges of an element differed by 0.01 e in the median, and by about 0.3 e at most, in perchlorates, where our DFT code's match a calculation with all the electrons."}, "notes": ["Sites are numbered by element in the order of the structure's list, and are given only where an element's atoms differ by 0.05 e or more.", "A Bader charge is not an oxidation state: in a salt it's usually smaller, and in an alloy it also counts how the atoms share the space.", "Our own script averages the atoms' charges, and gives any maximum of the density on a bond between two like atoms of a non-metal or metalloid to those atoms.", "Electrons between the atoms, as in an electride, count as an atom's unless the density has a maximum there."], "caution": "The crystal's structure or ground state is in some doubt; see the notes after the results.", "values": {"mean_charges_e": {"Sc": 1.53, "Ag": -0.96, "Ga": -1.04}, "charges_of_unlike_sites_e": {"Ga1": -0.61, "Ga2": -1.48}, "mean_basin_volumes_Å3": {"Sc": 12.6, "Ag": 23.1, "Ga": 23.8}}, "structure": {"cell": {"a": 10.349, "b": 4.244, "c": 9.777, "beta": 116.68}, "sites": [["Sc", "4i", 0.0062, 0, 0.3273], ["Sc", "4i", 0.1745, 0, 0.0985], ["Ag", "4i", 0.2806, 0, 0.6478], ["Ga", "4i", 0.368, 0, 0.4204], ["Ga", "4i", 0.4647, 0, 0.1125]], "relaxed_in": "r²SCAN", "starting_structure": "a calculated one from the Alexandria database"}, "ground_state": {"method": "r²SCAN", "program": "our DFT code", "energy_above_hull_meV_per_atom": 30, "magnetic_order": "none"}, "notes_on_the_results": {"notes": ["The remaining notes are on the crystal's structure and ground state.", "The crystal lies 30 meV per atom above another structure of this formula, one from OQMD in space group P4/mbm."]}, "run_times": {"this_property": ["Our DFT code, r²SCAN single point with Bader charges (10 atoms, 480 k-points): 10 s on 16 vCPUs (AMD EPYC)."]}}